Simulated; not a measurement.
{"formula": "Y6Co2Sb", "space_group": "Immm", "property": "relaxed structure and formation energy", "method": {"name": "r²SCAN", "program": "dft", "known_error": "On magnetic metals in our tests, it missed measured formation enthalpies by 0.08 eV per atom and volumes by 2% on average. Its competing phases and elements may have used any of our builds. Put on one zero, their energies agreed within 0.13 meV per atom in nine of ten, but about one magnetic run in fifty ended in another state."}, "notes": ["A learned potential took the relaxation's first steps, and DFT finished it. No distortion of lower symmetry was looked for, except any that an order of spins or orbitals brings, so the crystal may be unstable against one.", "The values with spin–orbit coupling rest on a further run, with no atom moved and the spins started along c. All the others leave it out.", "The hull is built from a list of measured and predicted phases of these elements, in the same method. Most of those were relaxed by a learned potential and then loosely by DFT, which in a few left the potential's cell as it was.", "In our tests the cohesive energies of 22 transition metals missed by 0.4 eV per atom on average, and a compound carries its elements' errors in proportion.", "The states at the Fermi level are averaged over about 0.1 eV.", "A label such as Y1 counts that element's sites, in the structure's order.", "The formation energy is relative to hcp Y (ferromagnetic in r²SCAN, unlike the real metal; the moments lower that metal by about 40 meV per Y atom), ferromagnetic fcc Co (lower in r²SCAN than its usual form) and rhombohedral Sb.", "Our list of phases has no other structure of this formula, so none was compared.", "r²SCAN puts the magnetic metals Cr, Fe and Co too low in energy beside many of their compounds, so one that has been made can seem unstable, most of all where that element is among its competing phases. In our tests, the formation energies of CoSb, Co₂P, Zr₂Co, HfCo₂, FeGe, FeSi and Cr₃Si lay about 0.1 to 0.2 eV per atom above measured ones, but those of Pt's alloys with Cr or Fe (CrPt₃, FePt, FePt₃ and Fe₃Pt) lay about as far below.", "r²SCAN can give a metal moments that are too large, or that the real one lacks, and can choose the wrong order."], "structure": {"cell": {"a": 9.442, "b": 9.729, "c": 10.081}, "sites": [["Y", "8l", 0, 0.2978, 0.2382], ["Y", "8m", 0.18, 0, 0.1735], ["Y", "8n", 0.283, 0.3195, 0], ["Co", "4g", 0, 0.1655, 0], ["Co", "4i", 0, 0, 0.3906], ["Sb", "2b", 0, 0.5, 0.5], ["Sb", "2d", 0.5, 0, 0.5]], "relaxed_in": "r²SCAN", "before_relaxation": {"source": "a calculated one from the Alexandria database", "space_group": "Immm", "cell": {"a": 9.441, "b": 9.646, "c": 10.057}, "sites": [["Y", "8l", 0, 0.2949, 0.2354], ["Y", "8m", 0.1838, 0, 0.1751], ["Y", "8n", 0.2841, 0.3168, 0], ["Co", "4g", 0, 0.1581, 0], ["Co", "4i", 0, 0, 0.3888], ["Sb", "2b", 0, 0.5, 0.5], ["Sb", "2d", 0.5, 0, 0.5]]}}, "values": {"formation_energy_eV_per_atom": -0.331, "energy_above_hull_meV_per_atom": 56, "cohesive_energy_eV_per_atom": 4.41, "band_gap_eV": 0.0, "states_at_fermi_level_per_eV_per_atom": 0.55, "unenhanced_sommerfeld_coefficient_mJ_per_K2_per_mol_of_atoms": 1.3, "density_g_per_cm3": 5.54, "volume_Å3_per_atom": 25.72, "magnetic_order": "antiferromagnetic", "kind_of_order_is_decided_in_this_method": true, "net_moment_μB_per_formula_unit": 0.0, "formation_energy_with_spin_orbit_eV_per_atom": -0.331, "band_gap_with_spin_orbit_eV": 0.0, "states_at_fermi_level_with_spin_orbit_per_eV_per_atom": 0.55, "dimensions_of_bonding": 3, "is_polar": false, "nearest_neighbours_Å": {"Co–Co": 2.21, "Y–Co": 2.72, "Y–Sb": 3.1}, "neighbours": {"Y1": "2 Co at 2.72 and 3.28 Å, 2 Sb at 3.10 and 3.29 Å and 6 Y (2 at 3.42, 2 at 3.53 and 2 at 3.60 Å)", "Y2": "3 Co (1 at 2.77 and 2 at 2.92 Å), 10 Y at 3.40 to 3.75 Å and 1 Sb at 3.49 Å", "Y3": "3 Co (2 at 2.91 and 1 at 3.06 Å), 2 Sb at 3.20 and 3.72 Å and 9 Y at 3.51 to 3.75 Å", "Co1": "8 Y (2 at 2.72, 4 at 2.92 and 2 at 3.06 Å), 1 Co at 3.22 Å and 1 Sb at 3.25 Å", "Co2": "1 Co at 2.21 Å and 8 Y (2 at 2.77, 4 at 2.91 and 2 at 3.28 Å)", "Sb1": "12 Y (4 at 3.29, 4 at 3.49 and 4 at 3.72 Å) [icosahedron]", "Sb2": "8 Y (4 at 3.10 and 4 at 3.20 Å) and 2 Co at 3.25 Å"}, "lowest_mixture_of_other_formulas": [{"formula": "Y12Co5Sb", "space_group": "Immm", "share_of_atoms": 0.667, "formation_energy_eV_per_atom": -0.234, "structure_is_from": "Alexandria"}, {"formula": "Y5CoSb2", "space_group": "Pnma", "share_of_atoms": 0.296, "formation_energy_eV_per_atom": -0.781, "structure_is_by_analogy": true}, {"formula": "Y", "share_of_atoms": 0.037}], "energy_above_that_mixture_meV_per_atom": 56}, "run_times": {"relaxation_and_ground_state": ["The learned potential PET-OMat, first guess at the structure, which DFT may not use (18 atoms): 9 s on 4 vCPUs (AMD EPYC).", "r²SCAN single point, 2 runs (18 atoms): 30 s (72 k-points, light settings) and 47 s (3×3×3 k-mesh, spin-polarised) on 4 vCPUs (Intel Xeon).", "r²SCAN single point, 25 runs (spin-polarised): from 9 s (18 atoms, 72 k-points, light settings) to 76 s (36 atoms, 96 k-points) on 16 vCPUs, summing to 12 min.", "r²SCAN relaxation, 3 runs (spin-polarised, 5 steps): from 31 s (18 atoms, 96 k-points) to 50 s (36 atoms, 48 k-points) on 16 vCPUs (AMD EPYC), summing to 1.9 min.", "r²SCAN single point with band energies (36 atoms, 96 k-points, bands at 87 k-points, spin-polarised): 2.1 min on 16 vCPUs (AMD EPYC).", "r²SCAN single point with density of states (36 atoms, 30 k-points, 240-point k-mesh for the density of states, spin-polarised): 68 s on 16 vCPUs (AMD EPYC).", "r²SCAN+SOC single point with density of states (36 atoms, 30 k-points, 240-point k-mesh for the density of states): 14 min on 16 vCPUs (Intel Xeon).", "Together these used 8.3 vCPU-hours."]}}